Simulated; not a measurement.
{"formula": "V2O2(AsO4)", "space_group": "P2_12_12_1", "property": "electric field gradients and quadrupole couplings", "method": {"name": "r²SCAN+U (U = 1 eV on V)", "program": "dft", "known_error": "In our tests on 74 crystals, none a known magnet or with a U, 83 quadrupole couplings lay typically 10% from the measured ones, but small ones can be far off, and in four salts with nearly degenerate d orbitals Fe's Mössbauer splittings were mostly 1.6 to 3 times too large."}, "notes": ["The gradients are for atoms at rest. Vzz is the tensor's principal value of largest size. A coupling is the size of eQVzz/h, for the isotope's tabulated quadrupole moment Q (Stone, IAEA, INDC(NDS)-0833, 2021). A site's number counts its element's sites in the structure's order.", "The gradients are those of the magnetic state, whose order, uneven filling of the orbitals or slight distortion can give a site a gradient or an asymmetry that the structure's symmetry forbids. Where it makes a site's atoms differ, the largest is given. An NQR line leaves out the hyperfine field of that order, which would split it.", "The remaining notes are on the crystal's structure and ground state.", "In our tests on oxides, the gap in r²SCAN with a U missed measured ones by 0.5 eV on average, and was about as often too wide as too narrow.", "r²SCAN+U can choose the wrong magnetic order, or give one to a crystal that really has none."], "caution": "The crystal's structure or ground state is in some doubt; see the notes after the results.", "values": {"sites": {"V1": {"Vzz_1e21_V_per_m2": -7.79, "asymmetry": 0.12, "isotope": "51V", "quadrupole_coupling_size_MHz": 9.79, "highest_NQR_line_MHz": 2.09}, "V2": {"Vzz_1e21_V_per_m2": 3.39, "asymmetry": 0.69, "isotope": "51V", "quadrupole_coupling_size_MHz": 4.26, "highest_NQR_line_MHz": 0.867}, "As": {"Vzz_1e21_V_per_m2": -4.44, "asymmetry": 0.41, "Vzz_axis": "at 13° to its shortest bond (to O)", "isotope": "75As", "quadrupole_coupling_size_MHz": 33.4, "highest_NQR_line_MHz": 17.1}, "O1": {"Vzz_1e21_V_per_m2": 13.9, "asymmetry": 0.36, "isotope": "17O", "quadrupole_coupling_size_MHz": 8.6, "highest_NQR_line_MHz": 2.52}, "O2": {"Vzz_1e21_V_per_m2": -2.82, "asymmetry": 0.46, "isotope": "17O", "quadrupole_coupling_size_MHz": 1.74, "highest_NQR_line_MHz": 0.503}, "O3": {"Vzz_1e21_V_per_m2": 0.71, "asymmetry": 0.49, "isotope": "17O", "quadrupole_coupling_size_MHz": 0.44, "highest_NQR_line_MHz": 0.126}, "O4": {"Vzz_1e21_V_per_m2": 13.7, "asymmetry": 0.4, "isotope": "17O", "quadrupole_coupling_size_MHz": 8.5, "highest_NQR_line_MHz": 2.48}, "O5": {"Vzz_1e21_V_per_m2": 13.1, "asymmetry": 0.46, "isotope": "17O", "quadrupole_coupling_size_MHz": 8.11, "highest_NQR_line_MHz": 2.34}, "O6": {"Vzz_1e21_V_per_m2": 13.0, "asymmetry": 0.45, "isotope": "17O", "quadrupole_coupling_size_MHz": 8.06, "highest_NQR_line_MHz": 2.33}}}, "structure": {"cell": {"a": 4.758, "b": 8.849, "c": 9.468}, "sites": [["V", "4a", 0.1021, 0.1668, 0.3929], ["V", "4a", 0.1156, 0.5079, 0.4044], ["As", "4a", 0.1118, 0.1593, 0.8085], ["O", "4a", 0.0828, 0.1557, 0.9838], ["O", "4a", 0.0868, 0.8376, 0.0177], ["O", "4a", 0.1052, 0.5147, 0.0064], ["O", "4a", 0.2071, 0.6626, 0.7727], ["O", "4a", 0.214, 0.6779, 0.2646], ["O", "4a", 0.2158, 0.9989, 0.2519]], "relaxed_in": "r²SCAN+U (U = 1 eV on V)", "starting_structure": "a calculated one from the Materials Project"}, "ground_state": {"method": "r²SCAN+U", "program": "dft", "energy_above_hull_meV_per_atom": 0, "magnetic_order": "ferromagnetic", "kind_of_order_is_decided_in_this_method": false}, "notes_on_the_results": {"notes": ["By Löwdin's projections, As's p orbital along the axis of Vzz holds 0.65 electrons, and the two across it 0.65 each on average. These counts move charge from anions to cations, so they compare only between sites with like neighbours, and to about 0.03 electron. In our tests an imbalance of under 0.2 electron followed the gradient poorly.", "The remaining notes are on the crystal's structure and ground state.", "The magnetic order is undecided, since the lowest states are too close to rank with confidence.", "The electrons with a U may settle in several states, and this is the lowest that a search found in this cell."]}, "run_times": {"this_property": ["r²SCAN+U single point with electric field gradients (36 atoms, 96 k-points, spin-polarised): 2.1 min on 16 vCPUs (AMD EPYC).", "r²SCAN+U single point (36 atoms, 96 k-points, spin-polarised): 2.0 min on 16 vCPUs (AMD EPYC).", "Together these used 66 vCPU-minutes."]}}